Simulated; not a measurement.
{"molecule": "WO2Me2", "what": "How dimethyldioxotungsten ionises, takes up an electron and breaks into ions, in the gas", "formula": "C2H6O2W", "ligands": {"Me": "methyl"}, "about": "Each species is calculated as one molecule in vacuum, in its lowest form found. Molecules are chosen to fill series, and some have never been made.", "series": ["The ions of MO2Me2, in the gas", "The ions of WO2X2, in the gas", "The ions of WOₙMe2, in the gas", "The ions of WO2Meₙ, in the gas", "Ions by the loss of O from MO2Me2, in the gas", "Ions by the loss of O from WO2X2, in the gas", "Ions by the loss of O from WO2Meₙ, in the gas", "Ions by the loss of Me from MO2Me2, in the gas", "Ions by the loss of X from WO2X2, in the gas", "Ions by the loss of Me from WOₙMe2, in the gas"], "method": {"program": "PySCF 2.15.1, with density fitting. Our own code converges most of its orbitals, by direct minimisation, moves the atoms, and does some of its sums in a faster order.", "structures": "Relaxed in ωB97X-D3(BJ) and def2-TZVP (def2-SVP on C and H past 12 atoms), with core potentials beyond Kr, and with diffuse s and p functions for an anion. Differences of its forces gave the harmonic vibrations. Hirshfeld's charges and spins rest on spherical, spin-restricted Hartree–Fock atoms in their ground configurations, with fractional fillings.", "search": "A neutral's shapes, conformers and spins were searched with the learned potential OrbMol-v2, and then with DFT. Each ion was relaxed in its likely spins, first in def2-SVP, from the neutral's structure, from forms that the potential proposed and, with up to 8 atoms, from stretched and bent ones. It's the lowest form that any start reached, even if its bonds changed. Other isomers weren't searched for, and may lie lower.", "energies": "Differences of single points on those structures, with all electrons and scalar relativity (X2C), in x2c-TZVPPall with diffuse s, p and d functions (on H, x2c-TZVPall with a diffuse s). Each electronic state is the lowest found in ωB97X-D3(BJ), and the other methods start from it. Open shells are unrestricted, and so is a singlet where that was found to lower it. The main method is ωB97M-V, whose VV10 term is added after convergence, and B2GP-PLYP is a double hybrid. Each species has the spin that is lowest in ωB97M-V, unless all three other functionals put another lower. PBE0, and r²SCAN more so, tend to spread a hole or an extra electron too widely, which makes such ions too stable. An anion counts only if it holds its electron, in ωB97M-V and at its own structure, since the energy of one that doesn't depends on the basis.", "CCSD(T)": "On BHandHLYP's determinant of the same state, in x2c-QZVPPall with diffuse s to f functions (on H, x2c-TZVPPall with diffuse s and p). The empty orbitals are cut to the natural ones with fillings over about 10⁻⁴, and MP2 adds the rest. The valence is correlated, with the outer core of groups 1 to 12 and the filled d shell of groups 13 and 14. It isn't extrapolated to a complete basis.", "shared_terms": "Every method's value includes the same spin–orbit shift, from two-component X2C with Boettger's screening, in a split-valence basis, with 30% exact and 70% non-collinear Slater exchange, whose spin part is scaled where a transition metal's spin would otherwise change. In tests that scaling itself lowered a state by up to 0.14 eV (2% of an ionisation energy), and which states had it isn't recorded. The shift can also miss much of a degenerate level's lowering, which matters most in small radicals of heavy metals. Adiabatic values and thresholds are for 0 K, with the same unscaled zero-point energies. Vertical ones have none. An affinity is positive where the anion lies below the neutral.", "neutrals_whose_search_was_refined_in_PBE0-D3(BJ)_in_dft": ["WO2Me2", "WO2Me", "CH3"]}, "checks_against_measurements": ["On 24 measured vertical ionisation energies of transition metals' compounds (d⁰ and d¹⁰ halides and oxides, metallocenes and two carbonyls), ωB97M-V is off by a mean of 0.22 eV (2.3%), which passes the limit of 5% that was set beforehand, as do its trends. It had no case like this one, so this counts as unchecked.", "On 23 measured adiabatic ionisation energies of transition metals' compounds (small oxides, carbonyls, Cp compounds and three monofluorides), ωB97M-V is off by a mean of 0.22 eV (2.9%), which passes the limit of 5% that was set beforehand, as do its trends. It had no case like this one, so this counts as unchecked.", "On 36 measured adiabatic electron affinities of transition metals' compounds (mostly oxides and carbonyls, with only two halides), ωB97M-V is off by a mean of 0.20 eV (9.8%), which passes the limit of 12% that was set beforehand, as do its trends. It had no case like this one, so this counts as unchecked.", "On 14 measured vertical detachment energies (two thirds of them of metal halides' closed-shell anions), ωB97M-V is off by a mean of 0.13 eV (2.7%), but that is too few to judge. It gave no value for 1 more. Its mean signed error is -2.0%, and its largest is 0.22 eV. Its differences between related molecules are 17% off, and 5 of the 5 that are clearly not zero have the right sign. The other methods' mean errors are PBE0-D3(BJ) 11.1% on 14, r²SCAN-D4 15.0% on 14, B2GP-PLYP-D3(BJ) 5.4% on 14, CCSD(T) 1.2% on 14.", "On 16 measured thresholds of dissociative ionisation (of halomethanes, three hydrides and three carbonyls), ωB97M-V is off by a mean of 0.25 eV (2.1%), which passes the limit of 3% that was set beforehand, as do its trends. It had no case like this one, so this counts as unchecked.", "Vertical affinities and the other thresholds have no check of their own."], "check_of_the_search": "120 of these molecules, of up to 25 atoms, were drawn at random and calculated again from other starts, with twice the search. Of 63 main-group ones, 59 kept their ionisation energies and adiabatic affinity within 0.05 eV (about 0.5% of an ionisation energy), and in 1 a value changed by over 0.2 eV or only one search found the ion. Of 57 with a transition metal, 54 kept their ionisation energies and adiabatic affinity within 0.05 eV (about 0.5% of an ionisation energy), and in none a value changed by over 0.2 eV or only one search found the ion.", "check_in_a_second_code": "Psi4 1.11 repeated ωB97M-V's single points for 56 small molecules drawn at random, from its own first guess and with no search for the electronic state. Of 99 adiabatic ionisation energies and affinities, 88 agree within 0.02 eV (about 0.2% of an ionisation energy, or 1% of an affinity), and 9 differ by over 0.1 eV. In 8 of those Psi4's total energies are the higher, as they would be if it stopped in a higher state. The median difference is 0.3 meV. ", "doubts": ["Some of these results are doubtful; see the notes after them."], "ionisation": {"vertical_ionisation_energy": {"eV": {"ωB97M-V": 10.94, "PBE0-D3(BJ)": 10.71, "r²SCAN-D4": 10.62, "B2GP-PLYP-D3(BJ)": 11.26, "CCSD(T)": 11.06}, "agreement": "They agree on its sign, and span 0.64 eV (6% of ωB97M-V's).", "of_which_eV": {"spin–orbit": -0.01}}, "adiabatic_ionisation_energy": {"eV": {"ωB97M-V": 10.6, "PBE0-D3(BJ)": 10.37, "r²SCAN-D4": 10.2, "B2GP-PLYP-D3(BJ)": 10.32, "CCSD(T)": 10.42}, "agreement": "They agree on its sign, and span 0.40 eV (4% of ωB97M-V's).", "of_which_eV": {"zero-point": -0.07, "spin–orbit": 0.0}}, "the_ion's_relaxation_from_the_neutral's_structure_in_ωB97M-V_eV": -0.29, "the_orbital_that_is_emptied_in_ωB97M-V": {"percent_on": {"O 2p": 98}, "rms_radius_Å": 1.6, "without_that_electron_it_is_a": "doublet"}}, "attachment": {"vertical_electron_affinity": {"eV": {"ωB97M-V": 0.82, "PBE0-D3(BJ)": 0.69, "r²SCAN-D4": 0.54, "B2GP-PLYP-D3(BJ)": 0.5, "CCSD(T)": 0.63}, "agreement": "They agree on its sign, and span 0.32 eV (39% of ωB97M-V's).", "of_which_eV": {"spin–orbit": 0.01}}, "adiabatic_electron_affinity": {"eV": {"ωB97M-V": 1.31, "PBE0-D3(BJ)": 1.13, "r²SCAN-D4": 1.03, "B2GP-PLYP-D3(BJ)": 1.04, "CCSD(T)": 1.22}, "agreement": "They agree on its sign, and span 0.28 eV (21% of ωB97M-V's).", "of_which_eV": {"zero-point": 0.04, "spin–orbit": -0.03}}, "anion's_vertical_detachment_energy": {"eV": {"ωB97M-V": 1.99, "PBE0-D3(BJ)": 1.85, "r²SCAN-D4": 1.71, "B2GP-PLYP-D3(BJ)": 1.66, "CCSD(T)": 1.78}, "agreement": "They agree on its sign, and span 0.33 eV (17% of ωB97M-V's).", "of_which_eV": {"spin–orbit": 0.0}}, "the_ion's_relaxation_from_the_neutral's_structure_in_ωB97M-V_eV": -0.48, "the_extra_electron's_orbital_in_the_relaxed_anion_in_ωB97M-V": {"percent_on": {"W 5d": 70, "O 2p": 11, "H 1s": 6, "W 6s": 5}, "rms_radius_Å": 1.6, "without_that_electron_it_is_a": "singlet"}}, "breaking": {"a_threshold_is": "The least energy that an electron has to bring, for two parts at rest in their lowest forms. An ion can appear later than that, since no barrier or rate of breaking is calculated, and attachment happens only at the molecule's resonances, which aren't calculated either. A negative threshold means that the step gives out energy. To break a bond into neutrals or an ion pair, an electron usually has to excite the molecule first, which can take several eV more than the energy given. Only the breaks that are listed were calculated, and another, such as one within a ligand or the loss of H2 or HX, may need less.", "breaks": [{"parts": [{"species": "W(O)Me2", "name": "dimethyloxotungsten", "spins": {"W(O)Me2": "triplet", "W(O)Me2⁺": "doublet", "W(O)Me2⁻": "doublet"}, "in_ωB97M-V_eV": {"adiabatic ionisation energy": 7.4, "adiabatic electron affinity": 1.1}}, {"species": "O", "name": "oxygen atom", "spins": {"O": "triplet", "O⁺": "quartet", "O⁻": "doublet"}, "in_ωB97M-V_eV": {"adiabatic ionisation energy": 13.79, "adiabatic electron affinity": 1.47}}], "thresholds": [{"bond dissociation energy at 0 K": "WO2Me2 → W(O)Me2 + O", "eV": {"ωB97M-V": 7.55, "PBE0-D3(BJ)": 7.53, "r²SCAN-D4": 7.93, "B2GP-PLYP-D3(BJ)": 7.93, "CCSD(T)": 7.75}, "agreement": "They agree on its sign, and span 0.40 eV (5% of ωB97M-V's).", "of_which_eV": {"zero-point": -0.14, "spin–orbit": 0.03}}, {"dissociative ionisation": "e⁻ + WO2Me2 → W(O)Me2⁺ + O + 2 e⁻", "eV": {"ωB97M-V": 14.95, "PBE0-D3(BJ)": 14.84, "r²SCAN-D4": 15.09, "B2GP-PLYP-D3(BJ)": 15.12, "CCSD(T)": 15.1}, "agreement": "They agree on its sign, and span 0.28 eV (2% of ωB97M-V's).", "of_which_eV": {"zero-point": -0.12, "spin–orbit": 0.02}, "dissociation_energy_of_WO2Me2⁺_into_these_in_ωB97M-V_eV": 4.35}, {"dissociative ionisation": "e⁻ + WO2Me2 → W(O)Me2 + O⁺ + 2 e⁻", "eV": {"ωB97M-V": 21.33, "PBE0-D3(BJ)": 21.36, "r²SCAN-D4": 21.62, "B2GP-PLYP-D3(BJ)": 21.58, "CCSD(T)": 21.25}, "agreement": "They agree on its sign, and span 0.37 eV (2% of ωB97M-V's).", "of_which_eV": {"zero-point": -0.14, "spin–orbit": 0.03}, "dissociation_energy_of_WO2Me2⁺_into_these_in_ωB97M-V_eV": 10.74}, {"dissociative attachment": "e⁻ + WO2Me2 → W(O)Me2⁻ + O", "eV": {"ωB97M-V": 6.44, "PBE0-D3(BJ)": 6.56, "r²SCAN-D4": 6.94, "B2GP-PLYP-D3(BJ)": 6.78, "CCSD(T)": 6.51}, "agreement": "They agree on its sign, and span 0.50 eV (8% of ωB97M-V's).", "of_which_eV": {"zero-point": -0.19, "spin–orbit": 0.03}, "dissociation_energy_of_WO2Me2⁻_into_these_in_ωB97M-V_eV": 7.75}, {"dissociative attachment": "e⁻ + WO2Me2 → W(O)Me2 + O⁻", "eV": {"ωB97M-V": 6.08, "PBE0-D3(BJ)": 6.17, "r²SCAN-D4": 6.44, "B2GP-PLYP-D3(BJ)": 6.56, "CCSD(T)": 6.36}, "agreement": "They agree on its sign, and span 0.48 eV (8% of ωB97M-V's).", "of_which_eV": {"zero-point": -0.14, "spin–orbit": 0.03}, "dissociation_energy_of_WO2Me2⁻_into_these_in_ωB97M-V_eV": 7.38}, {"ion pair": "e⁻ + WO2Me2 → W(O)Me2⁺ + O⁻ + e⁻", "eV": {"ωB97M-V": 13.48, "PBE0-D3(BJ)": 13.47, "r²SCAN-D4": 13.6, "B2GP-PLYP-D3(BJ)": 13.74, "CCSD(T)": 13.7}, "agreement": "They agree on its sign, and span 0.27 eV (2% of ωB97M-V's).", "of_which_eV": {"zero-point": -0.12, "spin–orbit": 0.02}}]}, {"parts": [{"species": "WO2Me", "name": "methyldioxotungsten", "spins": {"WO2Me": "doublet", "WO2Me⁺": "singlet", "WO2Me⁻": "singlet"}, "in_ωB97M-V_eV": {"adiabatic ionisation energy": 8.72, "adiabatic electron affinity": 1.99}}, {"species": "CH3", "name": "methyl radical", "spins": {"CH3": "doublet", "CH3⁺": "singlet", "CH3⁻": "singlet"}, "in_ωB97M-V_eV": {"adiabatic ionisation energy": 9.74, "adiabatic electron affinity": 0.05}}], "thresholds": [{"bond dissociation energy at 0 K": "WO2Me2 → WO2Me + CH3", "eV": {"ωB97M-V": 3.55, "PBE0-D3(BJ)": 3.52, "r²SCAN-D4": 3.41, "B2GP-PLYP-D3(BJ)": 3.56, "CCSD(T)": 3.51}, "agreement": "They agree on its sign, and span 0.15 eV (4% of ωB97M-V's).", "of_which_eV": {"zero-point": -0.18, "spin–orbit": 0.01}}, {"dissociative ionisation": "e⁻ + WO2Me2 → WO2Me⁺ + CH3 + 2 e⁻", "eV": {"ωB97M-V": 12.27, "PBE0-D3(BJ)": 12.12, "r²SCAN-D4": 11.99, "B2GP-PLYP-D3(BJ)": 11.95, "CCSD(T)": 12.02}, "agreement": "They agree on its sign, and span 0.32 eV (3% of ωB97M-V's).", "of_which_eV": {"zero-point": -0.14, "spin–orbit": 0.01}, "dissociation_energy_of_WO2Me2⁺_into_these_in_ωB97M-V_eV": 1.67}, {"dissociative ionisation": "e⁻ + WO2Me2 → WO2Me + CH3⁺ + 2 e⁻", "eV": {"ωB97M-V": 13.28, "PBE0-D3(BJ)": 13.51, "r²SCAN-D4": 13.56, "B2GP-PLYP-D3(BJ)": 13.34, "CCSD(T)": 13.31}, "agreement": "They agree on its sign, and span 0.28 eV (2% of ωB97M-V's).", "of_which_eV": {"zero-point": -0.14, "spin–orbit": 0.01}, "dissociation_energy_of_WO2Me2⁺_into_these_in_ωB97M-V_eV": 2.69}, {"dissociative attachment": "e⁻ + WO2Me2 → WO2Me⁻ + CH3", "eV": {"ωB97M-V": 1.56, "PBE0-D3(BJ)": 1.72, "r²SCAN-D4": 1.71, "B2GP-PLYP-D3(BJ)": 1.7, "CCSD(T)": 1.5}, "agreement": "They agree on its sign, and span 0.22 eV (14% of ωB97M-V's).", "of_which_eV": {"zero-point": -0.22, "spin–orbit": -0.01}, "dissociation_energy_of_WO2Me2⁻_into_these_in_ωB97M-V_eV": 2.86}, {"dissociative attachment": "e⁻ + WO2Me2 → WO2Me + CH3⁻", "eV": {"ωB97M-V": 3.5, "PBE0-D3(BJ)": 3.59, "r²SCAN-D4": 3.54, "B2GP-PLYP-D3(BJ)": 3.61, "CCSD(T)": 3.45}, "agreement": "They agree on its sign, and span 0.16 eV (5% of ωB97M-V's).", "of_which_eV": {"zero-point": -0.21, "spin–orbit": 0.01}, "dissociation_energy_of_WO2Me2⁻_into_these_in_ωB97M-V_eV": 4.8}, {"ion pair": "e⁻ + WO2Me2 → WO2Me⁻ + CH3⁺ + e⁻", "eV": {"ωB97M-V": 11.29, "PBE0-D3(BJ)": 11.72, "r²SCAN-D4": 11.86, "B2GP-PLYP-D3(BJ)": 11.48, "CCSD(T)": 11.31}, "agreement": "They agree on its sign, and span 0.57 eV (5% of ωB97M-V's).", "of_which_eV": {"zero-point": -0.18, "spin–orbit": -0.01}}]}], "notes": ["In ωB97M-V the lowest dissociative ionisation here is e⁻ + WO2Me2 → WO2Me⁺ + CH3 + 2 e⁻, at 12.27 eV. It's the lowest in the other methods too.", "In ωB97M-V the lowest dissociative attachment here is e⁻ + WO2Me2 → WO2Me⁻ + CH3, at 1.56 eV. It's the lowest in the other methods too."]}, "structures": [{"species": "WO2Me2", "spin": "singlet", "in_ωB97X-D3(BJ)": {"parts": [{"part": "W", "count": 1, "Hirshfeld_charge_e": 0.81}, {"part": "O", "count": 2, "distances_Å": {"W–O": 1.699}, "Hirshfeld_charge_e": -0.34}, {"part": "Me", "count": 2, "distances_Å": {"W–C": 2.11}, "Hirshfeld_charge_e": -0.07}], "angles_degrees": {"C–W–C": [112], "C–W–O": [109], "O–W–O": [110]}, "zero_point_energy_eV": 2.109, "atoms_Å": "W 0.000 0.000 0.000; O 1.217 -0.100 1.181; O -0.639 1.573 -0.061; C -1.548 -1.341 0.507; H -1.972 -1.128 1.491; H -1.154 -2.363 0.519; H -2.351 -1.272 -0.234; C 0.841 -0.461 -1.880; H 1.231 -1.484 -1.862; H 1.661 0.212 -2.140; H 0.071 -0.380 -2.655"}}, {"species": "WO2Me2⁺", "spin": "doublet", "⟨S²⟩_in_ωB97M-V": 0.76, "starts_relaxed": {"by the learned potential": 20, "by DFT": 3}, "in_ωB97X-D3(BJ)": {"parts": [{"part": "W", "count": 1, "Hirshfeld_charge_e": 0.96, "Hirshfeld_spin": 0.17}, {"part": "O", "count": 2, "distances_Å": {"W–O": 1.674}, "Hirshfeld_charge_e": -0.22, "Hirshfeld_spin": 0.05}, {"part": "Me", "count": 1, "distances_Å": {"W–C": 2.08}, "Hirshfeld_charge_e": 0.09, "Hirshfeld_spin": 0.05}, {"part": "Me", "count": 1, "distances_Å": {"W–C": 2.379}, "Hirshfeld_charge_e": 0.39, "Hirshfeld_spin": 0.68}], "angles_degrees": {"C–W–C": [124], "C–W–O": [104, 108, 109], "O–W–O": [106]}, "zero_point_energy_eV": 2.039, "atoms_Å": "W 0.000 0.000 0.000; O 1.154 -0.054 1.212; O -0.645 1.545 0.040; C -1.537 -1.216 0.698; H -1.888 -0.902 1.683; H -1.150 -2.240 0.767; H -2.368 -1.151 -0.015; C 1.087 -0.326 -2.090; H 1.401 -1.365 -1.973; H 1.829 0.456 -1.909; H 0.257 -0.101 -2.762"}}, {"species": "WO2Me2⁻", "spin": "doublet", "⟨S²⟩_in_ωB97M-V": 0.75, "starts_relaxed": {"by the learned potential": 20, "by DFT": 2}, "in_ωB97X-D3(BJ)": {"parts": [{"part": "W", "count": 1, "Hirshfeld_charge_e": 0.5, "Hirshfeld_spin": 0.83}, {"part": "O", "count": 2, "distances_Å": {"W–O": 1.748}, "Hirshfeld_charge_e": -0.49, "Hirshfeld_spin": 0.01}, {"part": "Me", "count": 2, "distances_Å": {"W–C": 2.18}, "Hirshfeld_charge_e": -0.26, "Hirshfeld_spin": 0.07}], "angles_degrees": {"C–W–C": [87], "C–W–O": [111], "O–W–O": [121]}, "zero_point_energy_eV": 2.064, "atoms_Å": "W 0.000 0.000 0.000; O 1.271 -0.283 1.165; O -0.746 1.572 -0.162; C -1.506 -1.572 0.103; H -2.095 -1.577 1.028; H -1.026 -2.554 0.006; H -2.205 -1.471 -0.738; C 0.539 -0.810 -1.951; H 0.869 -1.850 -1.837; H 1.336 -0.261 -2.467; H -0.340 -0.821 -2.608"}}], "notes_on_the_results": {"doubts": ["CCSD(T) is unsure, since its triples move it by 0.66 eV for e⁻ + WO2Me2 → W(O)Me2 + O⁺ + 2 e⁻ (and over 0.6 eV for 1 more threshold).", "The singlet of W(O)Me2 lies too close to its triplet to be sure of its spin.", "In the reference determinant of B2GP-PLYP-D3(BJ), WO2Me2⁺ at the neutral's structure is a mixture of spins (⟨S²⟩ is 0.91, against 0.75 for a pure doublet), which makes B2GP-PLYP-D3(BJ) less sure."]}, "run_times": ["ωB97X-D3(BJ) relaxations of a neutral species, with its vibrations, and its single points in four functionals and with spin–orbit coupling, and its ions at that structure, its Hartree–Fock orbitals and its dipole in small fields, in PySCF (11 atoms): 1,016 s on 8 vCPUs (AMD EPYC).", "CCSD(T) in a quadruple-zeta basis, in PySCF, 18 runs (7 to 11 atoms): 122 to 1,745 s each on 16 vCPUs (AMD EPYC, Intel Xeon).", "search over the ions' shapes, conformers and spins, with the learned potential OrbMol-v2, 4 runs (4 to 11 atoms): 24 to 38 s each on 4 vCPUs (AMD EPYC, Intel Xeon).", "ωB97X-D3(BJ) relaxations of a cation, with its vibrations, and its single points in four functionals and with spin–orbit coupling, in PySCF (11 atoms): 925 s on 8 vCPUs (AMD EPYC).", "ωB97X-D3(BJ) relaxations of an anion, with its vibrations, and its single points in four functionals and with spin–orbit coupling, in PySCF (11 atoms): 743 s on 8 vCPUs (AMD EPYC).", "search over shapes, conformers and spins, with the learned potential OrbMol-v2 (10 atoms): 20 s on 4 vCPUs (Intel Xeon).", "ωB97X-D3(BJ) relaxations of a neutral species, with its vibrations, and its single points in four functionals and with spin–orbit coupling, and its ions at that structure, its Hartree–Fock orbitals and its dipole in small fields, in PySCF, 4 runs (1 to 10 atoms): 35 to 1,374 s each on 4 vCPUs (AMD EPYC, Intel Xeon).", "ωB97X-D3(BJ) relaxations of a cation, with its vibrations, and its single points in four functionals and with spin–orbit coupling, in PySCF, 4 runs (1 to 10 atoms): 7 to 966 s each on 4 vCPUs (AMD EPYC).", "ωB97X-D3(BJ) relaxations of an anion, with its vibrations, and its single points in four functionals and with spin–orbit coupling, in PySCF, 4 runs (1 to 10 atoms): 10 to 1,773 s each on 4 vCPUs (AMD EPYC).", "CCSD(T) in a quadruple-zeta basis, in PySCF, 6 runs (1 to 4 atoms): 5 to 14 s each on 4 vCPUs (AMD EPYC)."]}